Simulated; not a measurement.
{"material": "amorphous In₆₈Zn₂₀Sn₁₂ oxide", "family": "amorphous oxide semiconductors", "design": {"base": "In", "second": "Zn", "second_percent": 20, "third": "Sn", "third_percent": 12, "fourth": null, "fourth_percent": 0}, "nominal_atomic_percent": {"In": 27.64, "O": 59.35, "Sn": 4.88, "Zn": 8.13}, "method": "One cell of this glass, which learned potentials quenched from the melt and DFT then relaxed. One cell's values scatter about the glass's. Springs kept the hot anions from pairing. So fast a quench leaves more disorder than a real glass has, and the composition may really crystallise or unmix. VASP then calculated the cells in r²SCAN+rVV10 at one k-point, without spin. A cell counts as relaxed if no force is over 0.15 eV/Å. A learned potential proposes how the ions follow a strain or a field, and directions in which it slides are pinned. That can leave one cell's modulus a fifth too high. The moduli are Voigt's averages, an upper bound. Neighbours are counted within 1.32 times the cation's usual distance to its three nearest anions, and their means are over the cations. The mean bond length averages each kind of bond's median. The formation energy is from the elements' crystals and molecules, whose runs had their own cutoff and k-meshes, with no correction. The electrons' responses are plain r²SCAN's. ε∞ is from our DFT code, by perturbation theory on a 3×3×3 mesh, with the cells as VASP had relaxed them. The ions' part of κ is VASP's, with Born charges from a finite field at one k-point. The spectrum is VASP's, of independent electrons on a 3×3×3 mesh, with the empty bands raised by HSE06's shift. Tauc's line is fitted where α is 30,000 to 200,000 per cm, and no gap is given where it ends well below the cells' lowest transitions. The index is at 633 nm, from our DFT code's ε∞, with that spectrum's dispersion.", "check_against_measurements": {"summary": "Against measurements on dense films and bulk glasses of oxides and oxynitrides, this method's mean error, and its root-mean-square error in a change, were: density 1% low and 5% (45 cases); Young's modulus 18% low and 21% (29 cases); index 1% high and 3% (34 cases); dielectric constant κ 3% low and 37% (76 cases); Tauc gap 13% low and 23% (31 cases, and 1 with no value). Over amorphous materials of all sorts, they were 1% high and 2% for 50 bond lengths, and 1% high and 13% for 53 coordination numbers. No formation energy or thermal conductivity was compared. Those cases had ε∞ from VASP's finite field at one k-point, so the index and κ with our DFT code's ε∞ haven't been compared with measurements.", "properties": {"density": {"bar": "met", "least_change_taken_as_resolved": "12%"}, "Young's modulus": {"bar": "missed, with an error in a change of 21% (23% among films), against a bar of 11% and 64% for predicting no change", "least_change_taken_as_resolved": "26%"}, "refractive index": {"bar": "missed, with an error in a change of 4.1% among films, against a bar of 3.5% and 19% for predicting no change", "least_change_taken_as_resolved": "7%"}, "dielectric constant κ": {"bar": "missed, with an error in a change of 37% (45% among films), against a bar of 15% and 90% for predicting no change", "least_change_taken_as_resolved": "57%"}, "mean bond length": {"bar": "missed, with an error in a change of 2.7% among films, against a bar of 2% and 22% for predicting no change", "least_change_taken_as_resolved": "4%"}, "mean coordination number": {"bar": "missed, with an error in a change of 13% (15% among films), against a bar of 10% and 69% for predicting no change", "least_change_taken_as_resolved": "17%"}}}, "atoms_in_the_cell": {"In": 28, "O": 60, "Sn": 5, "Zn": 8}, "density_g_per_cm3": 6.716, "youngs_modulus_gpa": 107.525, "mean_coordination": 5.463, "mean_bond_length_angstrom": 2.122, "formation_energy_ev_per_atom": -1.74, "static_dielectric_constant": 15.779, "refractive_index": 2.198, "bulk_modulus_gpa": 111.019, "shear_modulus_gpa": 40.164, "electronic_dielectric_constant": 4.511, "hse06_gap_between_levels_at_gamma_ev": 2.086, "failures": [], "structure_from_the_learned_potential": {"cubic_cell_side_angstrom": 10.965, "positions_angstrom": {"In": [[2.617, 9.983, 3.723], [0.951, 7.663, 6.797], [7.887, 9.015, 10.643], [4.698, 2.14, 2.997], [6.542, 6.744, 8.059], [0.957, 0.26, 6.982], [7.221, 5.135, 2.13], [0.101, 3.379, 9.009], [6.443, 9.573, 6.095], [6.029, 3.7, 5.514], [7.718, 1.831, 1.106], [4.003, 5.116, 3.164], [2.778, 4.647, 6.047], [9.277, 2.202, 4.092], [10.259, 7.241, 1.74], [10.19, 9.789, 4.589], [2.028, 1.104, 0.634], [1.52, 2.108, 3.75], [4.003, 1.247, 6.228], [9.593, 0.709, 9.753], [3.96, 7.551, 5.737], [3.915, 9.577, 8.704], [8.314, 7.281, 4.64], [2.899, 7.652, 0.938], [7.225, 3.713, 9.097], [2.006, 4.27, 0.724], [0.764, 9.036, 9.862], [8.992, 4.662, 6.497]], "O": [[2.96, 0.844, 2.555], [1.838, 9.593, 8.095], [5.508, 1.623, 4.893], [6.132, 5.433, 9.584], [3.44, 10.831, 10.65], [10.57, 1.508, 8.086], [9.722, 9.6, 9.383], [9.281, 4.507, 8.581], [5.858, 0.929, 1.744], [7.745, 7.732, 6.566], [1.968, 5.766, 4.534], [2.239, 8.621, 5.226], [3.865, 3.386, 1.378], [2.597, 5.906, 1.849], [5.92, 3.918, 3.396], [5.054, 9.02, 4.609], [9.169, 8.996, 1.403], [2.711, 6.55, 7.161], [2.207, 0.633, 5.217], [6.884, 3.646, 0.42], [9.511, 2.591, 10.783], [7.772, 1.833, 8.56], [7.848, 10.472, 7.333], [5.129, 8.146, 7.429], [7.871, 0.189, 10.79], [6.949, 4.855, 7.058], [0.425, 7.121, 8.92], [4.629, 5.653, 5.129], [3.244, 4.897, 9.975], [5.088, 10.822, 7.362], [2.701, 1.256, 7.866], [3.902, 9.084, 2.083], [0.603, 10.46, 3.18], [4.278, 3.349, 6.876], [1.851, 2.608, 10.178], [5.805, 9.789, 9.872], [1.714, 3.978, 7.782], [10.304, 7.605, 3.866], [10.686, 5.964, 6.29], [8.632, 3.375, 2.419], [0.827, 2.709, 1.761], [8.18, 7.463, 9.264], [10.603, 9.26, 6.56], [0.244, 4.829, 10.601], [6.504, 9.175, 1.446], [8.916, 5.783, 0.803], [0.376, 0.024, 10.958], [6.97, 6.907, 3.187], [3.193, 3.303, 4.168], [0.892, 8.231, 0.847], [0.042, 3.371, 4.571], [10.136, 0.763, 5.456], [3.077, 7.995, 9.914], [8.138, 2.806, 5.743], [5.258, 5.854, 1.44], [8.074, 9.464, 4.441], [8.915, 0.69, 2.564], [0.06, 5.335, 2.331], [5.036, 2.825, 9.612], [8.897, 5.259, 4.464]], "Sn": [[5.048, 10.371, 0.733], [3.257, 3.002, 8.725], [5.017, 4.439, 10.964], [0.029, 5.471, 4.328], [10.058, 4.016, 1.136]], "Zn": [[8.747, 1.239, 6.875], [5.597, 8.161, 2.905], [7.819, 10.004, 2.613], [8.994, 8.873, 7.71], [2.326, 6.343, 9.05], [6.565, 0.323, 8.716], [9.731, 6.21, 9.597], [10.439, 10.495, 1.622]]}}, "structure_relaxed_by_dft": {"cubic_cell_side_angstrom": 10.937, "positions_angstrom": {"In": [[2.649, 9.95, 3.72], [0.956, 7.658, 6.782], [7.861, 8.967, 10.621], [4.693, 2.124, 2.999], [6.505, 6.741, 8.025], [0.955, 0.252, 6.963], [7.192, 5.141, 2.155], [0.094, 3.364, 8.99], [6.418, 9.581, 6.06], [6.032, 3.694, 5.505], [7.687, 1.829, 1.093], [3.979, 5.094, 3.169], [2.775, 4.613, 6.043], [9.255, 2.205, 4.072], [10.26, 7.224, 1.719], [10.18, 9.776, 4.563], [2.012, 1.097, 0.65], [1.502, 2.072, 3.762], [4.004, 1.262, 6.208], [9.556, 0.694, 9.715], [3.942, 7.523, 5.71], [3.902, 9.587, 8.663], [8.304, 7.278, 4.629], [2.927, 7.609, 0.918], [7.201, 3.716, 9.061], [1.975, 4.268, 0.748], [0.777, 9.023, 9.839], [8.983, 4.655, 6.468]], "O": [[2.974, 0.839, 2.553], [1.834, 9.55, 8.048], [5.534, 1.6, 4.88], [6.05, 5.411, 9.516], [3.42, 10.802, 10.62], [10.55, 1.497, 8.062], [9.694, 9.552, 9.371], [9.258, 4.496, 8.551], [5.837, 0.93, 1.72], [7.712, 7.73, 6.547], [1.992, 5.728, 4.504], [2.205, 8.557, 5.174], [3.845, 3.405, 1.411], [2.576, 5.902, 1.87], [5.901, 3.904, 3.389], [4.987, 9.055, 4.587], [9.151, 8.966, 1.402], [2.707, 6.51, 7.136], [2.219, 0.609, 5.218], [6.87, 3.657, 0.417], [9.485, 2.576, 10.753], [7.751, 1.84, 8.541], [7.841, 10.456, 7.305], [5.101, 8.148, 7.385], [7.832, 0.181, 10.75], [6.947, 4.86, 7.029], [0.442, 7.113, 8.887], [4.629, 5.627, 5.126], [3.215, 4.884, 9.972], [5.095, 10.819, 7.338], [2.71, 1.21, 7.87], [3.886, 9.06, 2.068], [0.63, 10.471, 3.164], [4.298, 3.333, 6.892], [1.832, 2.598, 10.169], [5.787, 9.737, 9.832], [1.707, 3.916, 7.746], [10.294, 7.597, 3.845], [10.669, 5.956, 6.27], [8.593, 3.367, 2.421], [0.803, 2.687, 1.778], [8.143, 7.414, 9.249], [10.569, 9.247, 6.534], [0.223, 4.831, 10.571], [6.485, 9.132, 1.443], [8.863, 5.781, 0.845], [0.371, 0.023, 10.914], [6.882, 6.87, 3.262], [3.186, 3.255, 4.209], [0.918, 8.206, 0.838], [0.045, 3.376, 4.578], [10.147, 0.782, 5.42], [3.091, 7.991, 9.875], [8.126, 2.805, 5.727], [5.237, 5.878, 1.426], [8.052, 9.457, 4.434], [8.889, 0.689, 2.547], [0.076, 5.311, 2.313], [5.008, 2.787, 9.636], [8.882, 5.257, 4.428]], "Sn": [[5.038, 10.334, 0.718], [3.247, 2.963, 8.72], [4.997, 4.437, 0.007], [0.048, 5.468, 4.309], [10.003, 4.014, 1.129]], "Zn": [[8.732, 1.237, 6.851], [5.554, 8.143, 2.904], [7.795, 9.979, 2.602], [8.969, 8.848, 7.687], [2.347, 6.336, 9.025], [6.558, 0.321, 8.701], [9.729, 6.206, 9.531], [10.412, 10.475, 1.616]]}}, "run_times": ["r²SCAN response to a field in our DFT code, 4 runs (101 to 103 atoms): 29 to 32 s each on one H100."]}